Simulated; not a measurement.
{"formula": "C13H16N2S", "space_group": "P-1", "property": "band gap under pressure", "method": {"name": "r²SCAN+rVV10, from cells of slightly less and more volume with the shape and atoms relaxed, at 0 K", "program": "dft", "known_error": "In our tests of r²SCAN on nine mostly stiff crystals without moments, the gap's dE/d ln V was on average 1.0 eV from the measured one and its dE/dP 7 meV per GPa, though a soft crystal's error per GPa can be many times that."}, "notes": ["Its molecules, chains or layers are only weakly bound to one another, so the modulus, and any slope per GPa, is rough.", "The remaining notes are on the crystal's structure and ground state.", "In a crystal of molecules, the gap in r²SCAN+rVV10 was typically 35 to 45% narrower than by G₀W₀ in our tests."], "caution": "Some of these results are doubtful; see the notes after them.", "structure": {"cell": {"a": 8.296, "b": 8.566, "c": 10.02, "alpha": 109.97, "beta": 102.89, "gamma": 107.19}, "sites": [["C", "2i", 0.0441, 0.4563, 0.2437], ["C", "2i", 0.0554, 0.4691, 0.8149], ["C", "2i", 0.1007, 0.1923, 0.8021], ["C", "2i", 0.127, 0.1578, 0.9291], ["C", "2i", 0.1889, 0.1448, 0.7021], ["C", "2i", 0.1972, 0.8255, 0.3144], ["C", "2i", 0.2316, 0.5639, 0.3597], ["C", "2i", 0.242, 0.0733, 0.9561], ["C", "2i", 0.2427, 0.577, 0.9305], ["C", "2i", 0.2333, 0.5828, 0.518], ["C", "2i", 0.3033, 0.0599, 0.7292], ["C", "2i", 0.3293, 0.0235, 0.8555], ["C", "2i", 0.3618, 0.4795, 0.3162], ["H", "2i", 0.0142, 0.6886, 0.79], ["H", "2i", 0.0567, 0.1964, 1.0053], ["H", "2i", 0.1432, 0.6459, 0.551], ["H", "2i", 0.1664, 0.1709, 0.6024], ["H", "2i", 0.1881, 0.4487, 0.5171], ["H", "2i", 0.2521, 0.5594, 0.0346], ["H", "2i", 0.2622, 0.0469, 0.056], ["H", "2i", 0.2793, 0.7205, 0.9593], ["H", "2i", 0.3423, 0.5368, 0.8892], ["H", "2i", 0.3193, 0.3435, 0.3109], ["H", "2i", 0.372, 0.0211, 0.6515], ["H", "2i", 0.365, 0.4691, 0.2053], ["H", "2i", 0.3698, 0.6665, 0.603], ["H", "2i", 0.418, 0.9558, 0.8742], ["H", "2i", 0.4279, 0.8282, 0.4328], ["H", "2i", 0.4983, 0.5633, 0.4009], ["N", "2i", 0.0179, 0.7206, 0.2282], ["N", "2i", 0.2964, 0.7454, 0.3634], ["S", "2i", 0.293, 0.0478, 0.3536]], "relaxed_in": "r²SCAN+rVV10", "starting_structure": "a measured one from the Crystallography Open Database"}, "values": {"gap_slope_with_pressure_meV_per_GPa": -118, "gap_slope_with_log_volume_eV": 1.24, "least_direct_gap_slope_with_log_volume_eV": 0.97, "hydrostatic_bulk_modulus_GPa": 10.5}, "ground_state": {"method": "r²SCAN+rVV10", "program": "dft", "energy_above_hull_meV_per_atom": 151, "band_gap_eV": 3.44, "magnetic_order": "none"}, "notes_on_the_results": {"notes": ["With 2% less and more volume (steps of 0.02 in ln V), and the shape and atoms relaxed, the pressure changes by +0.23 and −0.19 GPa, which is a bulk modulus of 10.5 GPa. Each 1% of volume changes a by 0.32%, b by 0.23% and c by 0.42%, and the angles too.", "The r²SCAN+rVV10 gap changes by −25 meV when squeezed and by +24 meV when stretched, so dE/d ln V is 1.24 eV and dE/dP is −117.9 meV per GPa.", "The least direct gap changes by −20 meV when squeezed and by +19 meV when stretched, so its dE/d ln V is 0.97 eV and its dE/dP is −91.7 meV per GPa.", "A slope of under 1 eV in the volume is within the method's error, so even its sign is unsure.", "The remaining notes are on the crystal's structure and ground state.", "Its volume ends 7% smaller than in the measured structure from which it began. The calculation leaves out thermal and zero-point expansion."]}, "run_times": {"this_property": ["r²SCAN+rVV10 relaxation in a fixed cell, 11 runs (64 atoms, 80 k-points): from 37 s (1 step) to 2.9 min (9 steps) on 16 vCPUs (Intel Xeon), summing to 21 min.", "r²SCAN+rVV10 single point with band energies, 3 runs (64 atoms, 18 k-points, bands at 65 k-points): 23 to 44 s each on 16 vCPUs (Intel Xeon), summing to 1.7 min.", "Together these used 6.0 vCPU-hours."]}}